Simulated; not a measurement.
{"material": "amorphous Mo₅₂W₃₃B₁₅", "nominal_atomic_percent": {"B": 15.0, "Mo": 52.0, "W": 33.0}, "how_its_cells_were_made": "The learned potential PET-MAD-S 1.6 cooled 6 melts of about 100 atoms (starting temperature 4500 K) at 120 K/ps, with its pressure corrected to DFT's, to 45% of their starting temperature, and then to 300 K in a few ps. VASP, in r²SCAN at one k-point, without spin, then relaxed each glass's atoms and volume at 0 K. So fast a quench leaves more disorder than a real glass has, and the composition may really crystallise or unmix.", "cell": "Number 5 of 5. One cell's values scatter about the glass's.", "atoms_in_the_cell": {"B": 16, "Mo": 54, "W": 34}, "structure": {"method": "A learned potential's quench, relaxed in r²SCAN by VASP.", "cubic_cell_side_angstrom": 11.509, "positions_angstrom": {"B": [[0.98, 9.82, 9.55], [11.04, 7.21, 5.3], [9.13, 10.93, 9.54], [3.95, 0.92, 6.71], [8.75, 0.97, 6.45], [10.37, 0.95, 2.06], [1.85, 4.52, 3.03], [1.81, 7.38, 7.98], [7.83, 5.37, 9.84], [4.86, 0.11, 3.06], [9.18, 5.44, 7.08], [6.56, 0.18, 3.46], [7.64, 2.02, 11.31], [9.9, 10.14, 4.44], [2.75, 6.24, 3.61], [0.91, 3.02, 11.28]], "Mo": [[2.75, 10.68, 3.71], [3.49, 1.68, 4.44], [7.12, 4.43, 3.69], [7.45, 4.26, 0.35], [8.1, 9.14, 10.24], [2.61, 3.08, 1.36], [4.75, 7.02, 2.33], [1.93, 10.15, 0.02], [0.41, 2.73, 9.07], [1.0, 2.9, 4.4], [10.21, 9.04, 8.76], [9.13, 0.2, 0.18], [6.32, 9.37, 0.41], [2.2, 5.83, 1.19], [1.76, 7.13, 5.66], [7.14, 3.18, 9.18], [10.79, 9.63, 11.16], [1.99, 8.21, 2.65], [10.91, 2.03, 6.74], [5.09, 10.76, 7.99], [2.58, 4.65, 5.43], [0.83, 9.34, 7.42], [3.12, 6.31, 9.83], [3.82, 7.95, 0.02], [7.58, 1.78, 4.44], [9.65, 5.29, 1.84], [8.64, 2.45, 1.99], [6.07, 8.7, 6.38], [1.01, 0.86, 2.97], [2.4, 0.02, 8.39], [5.64, 8.25, 9.05], [8.09, 7.15, 8.29], [11.5, 7.52, 1.2], [0.35, 0.91, 0.38], [7.09, 7.43, 4.55], [11.5, 3.48, 1.88], [4.88, 4.93, 0.74], [5.56, 2.45, 2.53], [0.33, 5.13, 10.81], [4.23, 4.38, 7.69], [9.38, 8.55, 6.14], [6.84, 0.31, 9.92], [3.41, 0.76, 1.5], [5.59, 5.34, 9.48], [11.31, 0.2, 9.37], [9.04, 1.49, 8.74], [9.9, 3.51, 4.11], [7.43, 6.61, 2.13], [10.23, 0.87, 4.32], [5.35, 3.13, 5.7], [5.21, 2.44, 11.32], [8.58, 10.99, 2.64], [4.06, 4.36, 3.15], [3.14, 9.83, 6.38]], "W": [[0.45, 9.42, 4.77], [8.45, 3.36, 6.48], [1.49, 5.18, 8.1], [10.02, 2.81, 11.1], [10.35, 10.95, 6.68], [2.32, 2.52, 7.11], [9.13, 5.91, 4.93], [4.12, 9.79, 1.75], [3.11, 9.03, 9.11], [6.29, 9.47, 3.17], [5.22, 11.26, 5.23], [9.49, 6.53, 10.88], [9.62, 4.46, 8.94], [6.35, 0.35, 1.2], [6.62, 1.28, 7.09], [1.35, 0.38, 5.8], [7.89, 10.66, 5.16], [11.18, 10.19, 2.25], [4.87, 5.99, 5.06], [4.42, 10.96, 10.62], [4.58, 1.94, 8.77], [2.51, 1.37, 10.54], [0.86, 7.61, 10.07], [9.88, 8.06, 3.44], [10.94, 6.84, 7.58], [6.81, 5.43, 6.86], [6.68, 6.9, 11.16], [0.29, 5.95, 3.57], [3.98, 7.01, 7.32], [4.02, 8.41, 4.47], [2.9, 3.85, 10.19], [7.79, 10.3, 7.79], [11.24, 4.57, 6.22], [8.85, 8.58, 1.13]]}}, "density": {"method": "The volume that VASP's r²SCAN gave after the learned potential's quench.", "known_error": "Against 31 measured amorphous metals it was 3% high on average, and its root-mean-square error in a change was 9%.", "g_per_cm3": 12.6}, "resistivity": {"method": "Calculated by the Kubo–Greenwood formula, in r²SCAN without spin, by our plane-wave PAW DFT code, at 500 eV on a shifted 3×3×3 mesh. The formula's delta function is broadened to a half-width of 0.1 eV at 1/e of its height. The conductivity is averaged over the axes. The structure is VASP's relaxed one, with no thermal motion, so the temperature enters only by the Fermi function. Spin–orbit coupling, localisation beyond the cell, and a real sample's impurities, voids and surfaces are left out.", "known_error": "It narrowly missed our bar on 93 measured amorphous metals with under 40% of Mn, Fe and Co. It was about 10% low on average, and the root-mean-square error of the logarithm was 26% (32% among films), against 53% for one constant. By a split made afterwards, the 71 that are based on transition metals give 21% against 28%, with 83% of clearly different pairs in the right order, where our bar is 85%. All ten that measure over 300 µΩ cm came out at 0.4 to 0.7 of that. Only one of the 93 held nitrogen, and none was a boride or phosphide of an early transition metal.", "at_300_k_microohm_cm": 128.0, "at_other_broadenings_microohm_cm": {"0.05 eV": 128.0, "0.2 eV": 129.0, "0.4 eV": 126.0}, "notes_on_the_results": {"cautions": ["Among the checked alloys that were calculated at 100 to 200 µΩ cm, one constant did as well as this method (22%), so a small difference from another such alloy may not be real."]}}, "density_of_states": {"method": "Our sums over the same levels, in r²SCAN without spin, by our plane-wave PAW DFT code, each broadened by exp(−x²/s²) with s = 0.15 eV, and counting both spins.", "known_error": "It wasn't checked against measurements. A measured Sommerfeld coefficient is larger than the bare one, by the electrons' coupling to vibrations and spins.", "at_the_fermi_level_per_ev_and_atom": 0.62}, "run_times": ["r²SCAN ground state and Kubo–Greenwood sums in our DFT code (104 atoms): 248 s on 16 vCPUs (AMD EPYC)."]}